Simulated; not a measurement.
{"formula": "AlAs", "crystal": "AlAs", "space_group": "F-43m", "property": "how much a point defect lowers the lattice thermal conductivity", "of": {"defect": "La on Al's site", "site": "4a (0, 0, 0)", "charge": 0, "unpaired_electrons": 0, "guest's_distance_from_that_site_in_r²SCAN_Å": 0.0, "masses_amu": {"La": 138.9, "Al": 27.0}, "1e20_per_cm3_as_percent_of_the_atoms": 0.23}, "series": ["Defects on Al's site in AlAs, at a charge of 0, as scatterers of heat", "La on Al's site in AlAs, at each charge, as a scatterer of heat", "La on Al's site in different crystals, at a charge of 0, as a scatterer of heat"], "method": {"programs": "VASP 6.6.1 for the forces, phono3py 4.13 for three-phonon scattering and the Boltzmann equation, FourPhonon 1.3 for four-phonon scattering, and our own scripts for the sum over the three lowest branches, isotope scattering (by Tamura's formula), relaxations, force constants and T-matrix", "steps": ["The defect's spin and starting structure were taken from a separate search of ours in VASP, among several structures. By that search's energies in r²SCAN, set against HSE06's band edges, this is its stable charge for Fermi levels from 0.38 to 2.09 eV above the valence-band top, in a gap of 2.09 eV.", "It was relaxed in r²SCAN in supercells of 64 and 216 sites, and from r²SCAN's structure in HSE06 and in PBEsol in 64, each at that method's own lattice constants. Since one k-point can distort a defect in the small supercell, r²SCAN relaxed it there with 4 symmetric ones, and the force that one alone then leaves was taken out of the other two methods' relaxations. Its distances and stretching constants are given for the large supercell in r²SCAN, and for the small one in the other two.", "In each of those, force constants were calculated for the guest and its first neighbours, and for any far-moved or spin-bearing atoms and their neighbours, by moves of ±0.02 Å, with symmetry used for equivalent atoms. HSE06 and PBEsol take the change from the small supercell to the large one from r²SCAN. Further out, to about 11 Å, the change in the force constants comes from the defect's strain and the pure crystal's third-order constants.", "Each phonon's rate of scattering is the T-matrix's, which holds to all orders for one defect in an endless crystal (after Mingo and others, 2010). It's averaged over the defect's orientations, multiplied by the concentration, and added to the phonon's other rates. A rate that is given for a frequency is a weighted mean over the phonons within about 12% of it, each scaled to it as the fourth power (or within about 20% and as the square, for the pure crystal's). So near a sharp resonance it can be far from the rate at that very frequency. Mass and bonds interfere, so their separate parts don't add up to the whole. A resonance here is a frequency at which one scattering channel's phase shift rises through an odd multiple of π/2, where that channel scatters as strongly as it can. It may be sharp or very broad, and is counted only if the shift goes on by at least 0.1π before it falls back. The shifts are found with the crystal's spectrum smoothed over about 0.2% of its highest frequency, so a resonance that needs a sharper feature of that spectrum, such as a flat band's edge, isn't counted. In 200 tests on coarser grids of frequencies and wavevectors, 96% gave the same result within 3%. In the others the lowest resonance moved by up to 60%, or was found on only one grid.", "The pure crystal was relaxed in each method, at 0 K and with no thermal expansion. HSE06's was relaxed in r²SCAN with the hybrid's change in the forces and stress added, as found in a supercell of 64 atoms.", "Its harmonic force constants come from moving each atom by ±0.02 Å, in r²SCAN in a supercell of 216 atoms. HSE06's and PBEsol's are those, plus the method's own difference from r²SCAN in 64 atoms. Each supercell has one k-point, away from Γ, and a cutoff of 420 eV. The dipoles' long-range part has VASP's Born charges in PBEsol, and the electronic permittivity in r²SCAN from our DFT code. It's multiplied by 0.99 in HSE06 and 0.89 in PBEsol, as fitted to their distant force constants.", "Its third- and fourth-order constants were fitted to the forces in small, randomly shaken supercells, in r²SCAN and in PBEsol. HSE06 has no fit of its own. It takes r²SCAN's, with the third order multiplied by 1.01, the ratio of the two methods' cubic forces in one shaken supercell.", "The conductivity is the lattice's alone, with three-phonon, four-phonon and natural isotope scattering, and is a mean over directions unless one is named. Relaxation times were summed over a mesh of 29,791 wavevectors, except in the three lowest branches, which our own script summed over 6,000 distinct ones that crowd towards Γ. There the three- and four-phonon rates are interpolated, with the three-phonon ones near Γ calculated on meshes two and four times as fine. For longer waves than were calculated, both are taken to fall as the square of the frequency. What the full solution of the Boltzmann equation adds to the relaxation times' result was taken from a mesh of 9,261 wavevectors, and the tunnelling between branches was added."], "known_error": "This method missed our pass mark against measurements at 300 K. For 11 impurities that give few free carriers, r²SCAN's added thermal resistivity is typically off by a factor of 1.6, either way, where the mark was 1.5. The worst three are off by 2.5 to 3, and the conductivity itself typically by 22%. Of 21 pairs of their samples that differ clearly, 15 are in the right order. A twelfth impurity gave no result. The change in the force constants is cut off beyond the nearest atoms, in every method alike. Against r²SCAN's own forces for a frozen sound wave, on ten dopants, that put the bonds' part of the scattering off by about 10% in the middle of the acoustic band, and by a typical factor of 1.5 (2.7 at worst) at the lowest frequencies tested, either way. Against published calculations of 12 defects, r²SCAN's added resistivity is within 40% for nine. For three shallow dopants it's about two to four times smaller than theirs, which we haven't explained."}, "results": {"r²SCAN": {"mean_conductivity_at_300_K_W_per_m_K": {"pure": 99.9, "1e17 per cm³": 99.0, "1e18 per cm³": 93.6, "1e19 per cm³": 68.0, "1e20 per cm³": 25.5, "1e21 per cm³": 6.59}, "defects_per_cm3_that_lower_it_by": {"a tenth": 1.8e+18, "half": 2.5e+19}, "with_1e20_defects_per_cm3": {"fall_at_300_K_percent": 74, "added_thermal_resistivity_at_300_K_m_K_per_kW": 29, "conductivity_at_300_K_with_part_of_the_scattering_W_per_m_K": {"the change of mass alone": 37.5, "the change of the bonds alone": 27.3}, "other_conductivities_W_per_m_K": {"at 200 K": {"pure": 173, "with_defects": 31.7}, "at 400 K": {"pure": 68.4, "with_defects": 21.7}, "at 600 K": {"pure": 39.9, "with_defects": 16.7}, "with boundaries that limit free paths to 20 nm, at 300 K": {"pure": 9.52, "with_defects": 6.83}, "with boundaries that limit free paths to 100 nm, at 300 K": {"pure": 27.6, "with_defects": 13.4}, "with boundaries that limit free paths to 1000 nm, at 300 K": {"pure": 68.7, "with_defects": 19.6}}, "below_which_half_of_the_heat_is_carried_by_relaxation_times_at_300_K": {"frequency_THz": {"pure": 2.5}, "free_path_nm": {"pure": 350}}, "mean_scattering_rates_of_phonons_at_300_K_per_ns": {"0.5 THz": {"by_the_defects": 0.46, "by_their_mass_alone": 0.037, "by_their_bonds_alone": 0.31, "in_the_pure_crystal": 1.0}, "1 THz": {"by_the_defects": 540, "by_their_mass_alone": 0.85, "by_their_bonds_alone": 14, "in_the_pure_crystal": 3.3}, "1.5 THz": {"by_the_defects": 36, "by_their_mass_alone": 9.0, "by_their_bonds_alone": 360, "in_the_pure_crystal": 4.8}, "2 THz": {"by_the_defects": 53, "by_their_mass_alone": 96, "by_their_bonds_alone": 64, "in_the_pure_crystal": 7.1}, "3 THz": {"by_the_defects": 75, "by_their_mass_alone": 47, "by_their_bonds_alone": 75, "in_the_pure_crystal": 18}, "4 THz": {"by_the_defects": 70, "by_their_mass_alone": 35, "by_their_bonds_alone": 59, "in_the_pure_crystal": 54}}}, "lowest_resonance": {"frequency_THz": 1.0}, "the_guest's_neighbours": [{"to": "4 As", "distance_Å": 2.84, "stretching_constant_eV_per_Å2": 6.5}], "Al's_neighbours_in_the_pure_crystal": [{"to": "4 As", "distance_Å": 2.46, "stretching_constant_eV_per_Å2": 5.8}], "principal_stiffnesses_against_moving_that_atom_alone_eV_per_Å2": {"La": [9.2, 9.2, 9.2], "Al in the pure crystal": [10.1, 10.1, 10.1]}}, "HSE06": {"mean_conductivity_at_300_K_W_per_m_K": {"pure": 99.6, "1e17 per cm³": 98.6, "1e18 per cm³": 92.9, "1e19 per cm³": 67.3, "1e20 per cm³": 25.6, "1e21 per cm³": 6.84}, "defects_per_cm3_that_lower_it_by": {"a tenth": 1.7e+18, "half": 2.5e+19}, "with_1e20_defects_per_cm3": {"fall_at_300_K_percent": 74, "added_thermal_resistivity_at_300_K_m_K_per_kW": 29, "conductivity_at_300_K_with_part_of_the_scattering_W_per_m_K": {"the change of mass alone": 37.5, "the change of the bonds alone": 27.6}, "other_conductivities_W_per_m_K": {"at 200 K": {"pure": 173, "with_defects": 32.0}, "at 400 K": {"pure": 68.3, "with_defects": 21.7}, "at 600 K": {"pure": 40.2, "with_defects": 16.7}, "with boundaries that limit free paths to 20 nm, at 300 K": {"pure": 9.58, "with_defects": 6.84}, "with boundaries that limit free paths to 100 nm, at 300 K": {"pure": 27.6, "with_defects": 13.3}, "with boundaries that limit free paths to 1000 nm, at 300 K": {"pure": 68.2, "with_defects": 19.6}}, "below_which_half_of_the_heat_is_carried_by_relaxation_times_at_300_K": {"frequency_THz": {"pure": 2.5}, "free_path_nm": {"pure": 360}}, "mean_scattering_rates_of_phonons_at_300_K_per_ns": {"0.5 THz": {"by_the_defects": 0.37, "by_their_mass_alone": 0.038, "by_their_bonds_alone": 0.25, "in_the_pure_crystal": 1.1}, "1 THz": {"by_the_defects": 250, "by_their_mass_alone": 0.86, "by_their_bonds_alone": 9.1, "in_the_pure_crystal": 3.3}, "1.5 THz": {"by_the_defects": 41, "by_their_mass_alone": 9.4, "by_their_bonds_alone": 430, "in_the_pure_crystal": 4.5}, "2 THz": {"by_the_defects": 54, "by_their_mass_alone": 100, "by_their_bonds_alone": 68, "in_the_pure_crystal": 7.2}, "3 THz": {"by_the_defects": 75, "by_their_mass_alone": 44, "by_their_bonds_alone": 75, "in_the_pure_crystal": 19}, "4 THz": {"by_the_defects": 69, "by_their_mass_alone": 34, "by_their_bonds_alone": 58, "in_the_pure_crystal": 46}}}, "lowest_resonance": {"frequency_THz": 1.1}, "the_guest's_neighbours": [{"to": "4 As", "distance_Å": 2.83, "stretching_constant_eV_per_Å2": 6.9}], "Al's_neighbours_in_the_pure_crystal": [{"to": "4 As", "distance_Å": 2.46, "stretching_constant_eV_per_Å2": 5.9}], "principal_stiffnesses_against_moving_that_atom_alone_eV_per_Å2": {"La": [9.3, 9.3, 9.3], "Al in the pure crystal": [10.2, 10.2, 10.2]}}, "PBEsol": {"mean_conductivity_at_300_K_W_per_m_K": {"pure": 70.6, "1e17 per cm³": 70.0, "1e18 per cm³": 66.5, "1e19 per cm³": 50.5, "1e20 per cm³": 20.9, "1e21 per cm³": 5.75}, "defects_per_cm3_that_lower_it_by": {"a tenth": 2e+18, "half": 3.2e+19}, "with_1e20_defects_per_cm3": {"fall_at_300_K_percent": 70, "added_thermal_resistivity_at_300_K_m_K_per_kW": 34, "conductivity_at_300_K_with_part_of_the_scattering_W_per_m_K": {"the change of mass alone": 31.8, "the change of the bonds alone": 22.0}, "other_conductivities_W_per_m_K": {"at 200 K": {"pure": 122, "with_defects": 26.4}, "at 400 K": {"pure": 48.3, "with_defects": 17.5}, "at 600 K": {"pure": 28.2, "with_defects": 13.1}, "with boundaries that limit free paths to 20 nm, at 300 K": {"pure": 8.2, "with_defects": 5.91}, "with boundaries that limit free paths to 100 nm, at 300 K": {"pure": 21.5, "with_defects": 11.2}, "with boundaries that limit free paths to 1000 nm, at 300 K": {"pure": 47.8, "with_defects": 16.3}}, "below_which_half_of_the_heat_is_carried_by_relaxation_times_at_300_K": {"frequency_THz": {"pure": 2.1}, "free_path_nm": {"pure": 310}}, "mean_scattering_rates_of_phonons_at_300_K_per_ns": {"0.5 THz": {"by_the_defects": 1.0, "by_their_mass_alone": 0.048, "by_their_bonds_alone": 0.6, "in_the_pure_crystal": 1.4}, "1 THz": {"by_their_mass_alone": 1.2, "in_the_pure_crystal": 3.4}, "1.5 THz": {"by_the_defects": 30, "by_their_mass_alone": 18, "in_the_pure_crystal": 5.1}, "2 THz": {"by_the_defects": 84, "by_their_bonds_alone": 81, "in_the_pure_crystal": 14}, "3 THz": {"by_the_defects": 75, "by_their_mass_alone": 30, "by_their_bonds_alone": 71, "in_the_pure_crystal": 35}, "4 THz": {"by_their_mass_alone": 27, "by_their_bonds_alone": 52, "in_the_pure_crystal": 43}}}, "lowest_resonance": {"frequency_THz": 0.86}, "the_guest's_neighbours": [{"to": "4 As", "distance_Å": 2.82, "stretching_constant_eV_per_Å2": 6.5}], "Al's_neighbours_in_the_pure_crystal": [{"to": "4 As", "distance_Å": 2.46, "stretching_constant_eV_per_Å2": 5.8}], "principal_stiffnesses_against_moving_that_atom_alone_eV_per_Å2": {"La": [8.7, 8.7, 8.7], "Al in the pure crystal": [9.6, 9.6, 9.6]}}}, "structure": {"host": {"cell_in_Å": {"r²SCAN": {"a": 5.677}, "HSE06": {"a": 5.676}, "PBEsol": {"a": 5.682}}, "sites_in_r²SCAN": [["Al", "4a", 0.0, 0.0, 0.0], ["As", "4c", 0.25, 0.25, 0.25]], "starting_structure": "a measured one from the Crystallography Open Database"}, "the_guest's_place_in_r²SCAN_as_fractions_of_the_cell": [0.0, 0.0, 0.0], "nearby_atoms_in_r²SCAN_in_Å_from_the_guest_with_x_along_a_and_y_in_the_plane_of_a_and_b": [["La", 0.0, 0.0, 0.0], ["As", 1.64, 1.64, 1.64], ["As", -1.64, -1.64, 1.64], ["As", -1.64, 1.64, -1.64], ["As", 1.64, -1.64, -1.64], ["Al", 2.91, 2.91, 0.01], ["Al", -2.91, -2.91, 0.01], ["Al", -2.91, 0.01, -2.91], ["Al", -0.01, 2.91, -2.91], ["Al", 2.91, 0.01, 2.91], ["Al", -0.01, -2.91, 2.91], ["Al", 2.91, -2.91, -0.01], ["Al", 0.01, -2.91, -2.91], ["Al", 2.91, -0.01, -2.91], ["Al", -2.91, 2.91, -0.01], ["Al", -2.91, -0.01, 2.91], ["Al", 0.01, 2.91, 2.91]]}, "notes": {"on all the methods": ["These values are for this defect alone, spread at random, with no clusters or precipitates. The higher concentrations may be far more than the crystal can dissolve.", "In r²SCAN the defect has less symmetry in the small supercell than in the large one. So where HSE06 and PBEsol split neighbours or stiffnesses that are alike in r²SCAN, that's probably their small supercell's doing.", "Spin–orbit coupling is left out.", "In r²SCAN, the added resistivity at 1e20 per cm³ changes by 1.6% without the finest mesh of wavevectors, by relaxation times.", "In the small supercell, one k-point leaves a force of up to 0.16 eV/Å in r²SCAN on the structure that was relaxed with several. So the defect feels its periodic images strongly there, and the other methods' differences from r²SCAN are less sure.", "The pure crystal's own force constants and scattering rates were calculated once beforehand, in 100 core-hours, which the runs below leave out."], "on r²SCAN": ["Left free, it lost some of the symmetry of r²SCAN's structure in the small supercell, but gained under 1 meV by that. The single k-point lacks that symmetry too and is the likely cause, so it was relaxed again with the symmetry held, and that is the structure used."], "on PBEsol": ["Left free, it lost some of the symmetry of r²SCAN's structure in the small supercell, but gained only 1 meV by that. The single k-point lacks that symmetry too and is the likely cause, so it was relaxed again with the symmetry held, and that is the structure used."]}, "run_times": ["r²SCAN relaxation in VASP, 3 runs (64 to 216 atoms): 891 to 1,318 s each on 32 vCPUs (AMD EPYC).", "r²SCAN relaxation in VASP (64 atoms): 90 s on 16 vCPUs (AMD EPYC).", "r²SCAN force constants in VASP (64 atoms): 1,279 s on 16 vCPUs (Intel Xeon).", "the change in the force constants, and the supercell's stability, 4 runs: 1 to 3 s each on 4 vCPUs (AMD EPYC, Intel Xeon).", "r²SCAN force constants in VASP, 3 runs (216 atoms): 1,179 to 1,925 s each on 32 vCPUs (Intel Xeon).", "the T-matrix, and the Boltzmann equation in phono3py, 3 runs: 240 to 340 s each on 16 vCPUs (AMD EPYC, Intel Xeon).", "the scattering's phase shifts, for any resonances, 3 runs: 63 to 76 s each on 16 vCPUs (AMD EPYC, Intel Xeon).", "HSE06 relaxation in VASP (64 atoms): 371 s on 16 vCPUs (AMD EPYC).", "HSE06 force constants in VASP (64 atoms): 1,881 s on 16 vCPUs (Intel Xeon).", "PBEsol relaxation in VASP, 2 runs (64 atoms): 82 to 136 s each on 16 vCPUs (AMD EPYC, Intel Xeon).", "PBEsol force constants in VASP (64 atoms): 275 s on 16 vCPUs (Intel Xeon)."]}